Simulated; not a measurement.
{"formula": "Rh3Te8", "space_group": "R-3", "property": "electron–phonon coupling and superconductivity", "method": {"name": "Harmonic phonons and their coupling to the electrons by linear response in r²SCAN, without spin–orbit coupling, and then the isotropic Eliashberg equations, with an assumed μ* of 0.13, the conventional value (arXiv:cond-mat/9604124), which we take at the phonons' root mean square energy", "program": "dft", "known_error": "In our tests on 39 superconductors it gave 0.3 to 5.5 times the measured transition temperature, and typically 1.3 times, on 20 its λ was typically 1.5 times the value inferred from experiment, and a few metals that hardly superconduct, or don't, got transitions of up to 12 K."}, "notes": ["The mesh of phonons stands for a supercell 11 Å wide. The electrons' smearing of 0.4 eV, with which the phonons were calculated, can hide a weak charge-density wave. For the sums over the Fermi surface, the phonons and their coupling were interpolated onto a much denser mesh.", "The anisotropic transition temperature is from equations that let the gap vary over the Fermi surface, and follow the density of states away from the Fermi level.", "A transition temperature of zero means that none was found down to 0.1 K."], "caution": "Some of these results are doubtful; see the notes after them.", "structure": {"cell": {"a": 9.197, "c": 11.039}, "sites": [["Rh", "9d", 0.5, 0, 0.5], ["Te", "6c", 0, 0, 0.131], ["Te", "18f", -0.0009, 0.2509, 0.3773]], "relaxed_in": "r²SCAN+rVV10", "starting_structure": "a calculated one from the Materials Project"}, "values": {"electron_phonon_coupling_lambda": 0.35, "lambda_by_the_element_that_moves": {"Rh": 0.08, "Te": 0.27}, "three_lowest_branches_share_of_lambda_percent": 13, "most_strongly_coupled_share_of_the_zone_that_gives_half_of_lambda_percent": 44, "superconducting_temperature_K": 0.0, "superconducting_temperature_at_other_mu_star_K": {"0.10": 0.23, "0.16": 0}, "superconducting_temperature_anisotropic_K": 0.41, "sommerfeld_coefficient_with_phonon_enhancement_mJ_per_K2_per_mol_of_formula_units": 11, "states_of_both_spins_at_fermi_level_per_eV_per_atom": 0.31, "plasma_energy_eV": 2.4, "root_mean_square_fermi_speed_1e6_m_per_s": 0.42, "coupling_weighted_logarithmic_mean_phonon_energy_meV": 13, "coupling_weighted_root_mean_square_phonon_energy_meV": 15, "lambda_times_mean_square_phonon_energy_meV2": 81, "phonon_energy_below_which_half_of_lambda_lies_meV": 13, "highest_phonon_energy_meV": 25}, "ground_state": {"method": "r²SCAN+rVV10", "program": "dft", "energy_above_hull_meV_per_atom": 0, "magnetic_order": "none"}, "notes_on_the_results": {"notes": ["The values aren't for the structure given, but for the one to which it relaxes again in r²SCAN without dispersion forces, where its volume is 2.1% larger.", "With an eighth of the points on the mesh for the Fermi surface, λ comes out 1% higher. The full mesh's density of states is within 3% of the converged one. The phonons' own mesh wasn't refined. At q = (0, 1, 0.5) and q = (0.5, 0, 0.5) in the reciprocal axes of the cell that is given, where a distortion would double the primitive cell, the phonons are merely interpolated, so an instability there could be missed.", "A run warned that the anisotropic equations gave gaps of both signs. An assumed μ* can then stand for too little repulsion, so their transition temperature may be too high."]}, "run_times": {"this_property": ["r²SCAN single point, 2 runs (11 atoms): 6 s (32 k-points) and 17 s (324 k-points) on 4 vCPUs.", "r²SCAN relaxation (11 atoms, 128 k-points, 6 steps): 27 s on 4 vCPUs (Intel Xeon 6975P-C).", "r²SCAN DFPT electron–phonon coupling with its ground state, Boltzmann resistivity and Eliashberg equations (11 atoms, 108 k-points, 4-point q-mesh, 2,048-point fine k- and q-mesh): 48 min on 60 vCPUs (Intel Xeon).", "Together these used 48 vCPU-hours."]}}